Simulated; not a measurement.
{"formula": "SrPbMn2Cl8", "space_group": "I-4m2", "property": "magnetocrystalline anisotropy and orbital moments", "method": {"name": "r²SCAN with spin–orbit coupling, in the projected form, by second variation", "program": "dft", "known_error": "On insulators with first-row d³ or high-spin d⁵ ions in our tests, it missed the measured anisotropy by up to 0.35 meV per magnetic atom. On eight of those in the DFT code, second variation missed by up to 0.13 meV, which was half of that crystal's measured value, and gave the wrong sign for one with a tiny anisotropy. r²SCAN has no unique form for spins that can tilt. On 60 random magnets with small cells, in the DFT code but with older PAW data and coarser k-meshes, the spin–orbit part in its multicollinear form, which we trust less, differed from the projected form's by a median of 21%, and had the other sign for 6. In the projected form, second variation came within 10% of self-consistent runs for 56 of the 58 of those that had both."}, "notes": ["These values belong to the calculated collinear order, which may well not be the real one, and another order would have others.", "In the calculated order, spins are opposed in all of the Mn1–Mn2 pairs at 5.06 Å. An element's sites are numbered as they come in the structure. The real crystal's pattern can be another.", "With so heavy an element, second variation can be a third off a self-consistent result.", "The anisotropy is for 0 K, and includes the dipolar energy. We haven't tested the orbital moments against measurements.", "The remaining notes are on the crystal's structure and ground state.", "In our tests on five chlorides and bromides, the gap in r²SCAN with a U was up to 1.5 eV too narrow.", "With spin–orbit coupling a gap in r²SCAN+U+rVV10 is usually too narrow, so it needn't be nearer the real one than the gap without.", "r²SCAN+U+rVV10 can choose the wrong magnetic order, or give one to a crystal that really has none."], "caution": "Some of these results are doubtful; see the notes after them.", "values": {"anisotropy_constant_MJ_per_m3": -0.14, "anisotropy_energy_meV_per_magnetic_atom": -0.16, "easy_plane_at_right_angles_to": "c", "direction_is_clear_of_the_known_error": false, "orbital_moments_μB": {"spins along c": {"Mn1": 0.005, "Mn2": 0.004}, "spins along a": {"Mn1": 0.006, "Mn2": 0.005}}}, "structure": {"cell": {"a": 9.207, "c": 8.392}, "sites": [["Sr", "2a", 0, 0, 0], ["Pb", "2c", 0, 0.5, 0.25], ["Mn", "2b", 0, 0, 0.5], ["Mn", "2d", 0, 0.5, 0.75], ["Cl", "8i", 0.1873, 0, 0.691], ["Cl", "8i", 0.3122, 0, 0.0597]], "relaxed_in": "r²SCAN+U+rVV10 (U = 1.7 eV on Mn)", "starting_structure": "a calculated one from the Alexandria database"}, "ground_state": {"method": "r²SCAN+U+rVV10", "program": "dft", "energy_above_hull_meV_per_atom": 85, "magnetic_order": "ferrimagnetic", "kind_of_order_is_decided_in_this_method": false}, "notes_on_the_results": {"notes": ["Spin–orbit coupling is added to the collinear state by second variation. In r²SCAN the spin moments within atomic spheres are Mn1 4.27, Mn2 −4.28, Cl1 0.04, Cl2 −0.04 μB. This calculation leaves out the U, so its moments and gap differ from the ground state's. Without spin–orbit coupling, and on a rough k-mesh, the gap is about 3.7 eV.", "The spins come out lying in the plane at right angles to c. Along c they cost 0.155 meV per magnetic atom more, so K = −0.140 MJ/m³, to within about 0.025 from the k-points and their smearing. In our tests on insulators semilocal functionals have missed by as much as this K, so which direction is easiest is in some doubt.", "In meV per magnetic atom, the energy along a less that along c is made of −0.166 from spin–orbit coupling in second variation and +0.011 from the dipolar fields between the atoms (without a sample's shape). Half the change in each element's spin–orbit energy is Sr +0.000, Pb −0.140, Mn −0.030, Cl −0.016. That splits what two elements cause together equally between them, and would add up to the first part if second order were exact.", "Orbital moments are means over a site's atoms, projected on orthogonalised (Löwdin) atomic orbitals, in second variation, and positive where parallel to the atom's spin.", "The dipolar part is summed over the spin density of the run without spin–orbit coupling. It leaves out each atom's field on itself, taking an atom to be all the points that lie nearest to it. With touching spheres as the atoms, it would be +0.004 meV per magnetic atom, in place of +0.011.", "In its projected form, r²SCAN sees the spin density only along the direction that is being tested, so a tilt of the spins away from that direction has no exchange field.", "The finest k-mesh has 216 points, with a smearing of 0.05 eV. The directions are compared by their free energies at that smearing. The PAW data and the cutoff, of 528 eV, are the defaults of the DFT code.", "The remaining notes are on the crystal's structure and ground state.", "Its opposed Mn moments are equal, as in an antiferromagnet, and it counts as ferrimagnetic only because no symmetry relates their sites."]}, "run_times": {"this_property": ["r²SCAN single point (12 atoms, 3×3×3 k-mesh, spin-polarised): 18 s on 4 vCPUs (Intel Xeon).", "NumPy and SciPy, dipolar sum over the spin density: 15 s on 4 vCPUs (Intel Xeon).", "r²SCAN single point with force-theorem magnetic anisotropy, continued from the converged state (12 atoms, 3×3×3 k-mesh, 6×6×6 k-mesh for the non-self-consistent bands, spin-polarised): 1.9 min on 4 vCPUs (Intel Xeon).", "Together these used 9.7 vCPU-minutes."]}}